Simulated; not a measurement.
{"formula": "VO(H2PO4)2", "space_group": "P4/ncc", "property": "electric field gradients and quadrupole couplings", "method": {"name": "r²SCAN+U (U = 1 eV on V)", "program": "dft", "known_error": "In our tests on 74 crystals, none a known magnet or with a U, 83 quadrupole couplings lay typically 10% from the measured ones, but small ones can be far off, and in four salts with nearly degenerate d orbitals Fe's Mössbauer splittings were mostly 1.6 to 3 times too large."}, "notes": ["The gradients are for atoms at rest. Vzz is the tensor's principal value of largest size. A coupling is the size of eQVzz/h, for the isotope's tabulated quadrupole moment Q (Stone, IAEA, INDC(NDS)-0833, 2021). A site's number counts its element's sites in the structure's order.", "The gradients are those of the magnetic state, whose order, uneven filling of the orbitals or slight distortion can give a site a gradient or an asymmetry that the structure's symmetry forbids. Where it makes a site's atoms differ, the largest is given. An NQR line leaves out the hyperfine field of that order, which would split it.", "Our tests had no ²H. Where water or a CH₃, NH₃ or NH₄ group turns, a measured coupling is an average, and can be far smaller.", "The remaining notes are on the crystal's structure and ground state.", "r²SCAN+U can choose the wrong magnetic order, or give one to a crystal that really has none.", "A U can give moments to a compound with one d electron that really has none, as it does the metal SrVO₃, and VO₂, whose ions really pair."], "caution": "Some of these results are doubtful; see the notes after them.", "values": {"sites": {"V": {"Vzz_1e21_V_per_m2": 5.14, "asymmetry": 0.0, "Vzz_axis": "along c (towards a neighbouring O)", "isotope": "51V", "quadrupole_coupling_size_MHz": 6.46, "highest_NQR_line_MHz": 1.38}, "H": {"Vzz_1e21_V_per_m2": 3.69, "asymmetry": 0.08, "isotope": "2H", "quadrupole_coupling_size_MHz": 0.255, "highest_NQR_line_MHz": 0.196}, "P": {"Vzz_1e21_V_per_m2": -3.96, "asymmetry": 0.5}, "O1": {"Vzz_1e21_V_per_m2": -0.48, "asymmetry": 0.0, "isotope": "17O", "quadrupole_coupling_size_MHz": 0.296, "highest_NQR_line_MHz": 0.089}, "O2": {"Vzz_1e21_V_per_m2": 9.71, "asymmetry": 0.28, "isotope": "17O", "quadrupole_coupling_size_MHz": 6.01, "highest_NQR_line_MHz": 1.78}, "O3": {"Vzz_1e21_V_per_m2": 13.0, "asymmetry": 0.89, "isotope": "17O", "quadrupole_coupling_size_MHz": 8.06, "highest_NQR_line_MHz": 2.17}}}, "structure": {"origin_choice": 2, "cell": {"a": 8.981, "c": 7.835}, "sites": [["V", "4c", 0.25, 0.25, 0.1985], ["H", "16g", 0.078, 0.7125, 0.0554], ["P", "8f", 0.5402, 0.4598, 0.25], ["O", "4c", 0.25, 0.25, 0.4931], ["O", "16g", 0.0731, 0.1239, 0.7424], ["O", "16g", 0.1141, 0.6138, 0.0874]], "relaxed_in": "r²SCAN+U (U = 1 eV on V)", "starting_structure": "a measured one from the Crystallography Open Database"}, "ground_state": {"method": "r²SCAN+U", "program": "dft", "energy_above_hull_meV_per_atom": 0, "magnetic_order": "antiferromagnetic", "kind_of_order_is_decided_in_this_method": false}, "notes_on_the_results": {"notes": ["By Löwdin's projections, V's d orbitals hold 3.19 electrons, and dxy + dx²−y² − (dxz + dyz)/2 − dz² is +0.31, with z along the axis of Vzz. These counts move charge from anions to cations, so they compare only between sites with like neighbours, and to about 0.03 electron. A positive imbalance makes Vzz more positive, but uneven p orbitals, which aren't counted, often outweigh it.", "Where the asymmetry is near 1, Vzz's sign and axis say little.", "The remaining notes are on the crystal's structure and ground state.", "The magnetic order is undecided, since the lowest states are too close to rank with confidence.", "The electrons with a U may settle in several states, and this is the lowest that a search found in this cell."]}, "run_times": {"this_property": ["r²SCAN+U single point with electric field gradients (64 atoms, 72 k-points, spin-polarised): 93 s on 16 vCPUs (AMD EPYC).", "r²SCAN+U single point (64 atoms, 72 k-points, spin-polarised): 3.7 min on 16 vCPUs (Intel Xeon).", "Together these used 85 vCPU-minutes."]}}